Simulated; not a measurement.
{"formula": "MoAl3", "space_group": "C2/m", "property": "Seebeck coefficient against doping and temperature", "of": {"carriers": "holes"}, "method": {"name": "Boltzmann equation at a constant relaxation time, on HSE06's bands with spin–orbit coupling, as our own script fitted them to its levels and r²SCAN's", "program": "Our DFT code and BoltzTraP2 26.3.1", "known_error": "In our tests on five undoped semimetals at 300 K, it had the wrong sign in two, and missed the measured coefficients by 8 to 79 μV/K, while it gave another, Fe₂VAl, a false gap of about 1 eV. In our tests on 16 doped crystals with gaps under 1 eV in r²SCAN, it missed 66 measured coefficients by 20 μV/K in the median, and nine in ten by under 70. Our checks add no k-points between the lines that a note describes, so a value can occasionally be off by several times what they show, above all where many bands cross near an edge, as in a supercell."}, "notes": ["In an intermetallic compound of a transition metal, HSE06 can make the gap far too wide.", "The undoped values hang on the gap, and the coefficient above all on the assumption that electrons and holes have the same relaxation time.", "Each mass is that of one parabolic band with as many holes and the same conductivity or Seebeck coefficient. Those are of the holes alone, and count the undoped crystal's own among them.", "The values without an axis are for grains of all orientations side by side. In so low a symmetry the axes are the conductivity's principal ones, which are found anew at each doping and temperature.", "While one sign of carrier conducts, the coefficient depends on how the relaxation time changes with energy, and not on its length. The second set of values has scattering in proportion to the density of states, which in doped crystals missed measurements by more, nearly always falling short, and sometimes had the wrong sign.", "The highest power factor is sought among the dopings of 10¹⁷ to 10²¹ per cm³ that give the coefficient the carriers' own sign, and leave the Fermi level within 0.5 eV of the gap.", "Doping only moves the Fermi level in the static crystal's bands, which is crude at 10²¹ per cm³. Phonon drag and polarons are left out, and whether the crystal can be so doped or so heated isn't calculated.", "The remaining notes are on the crystal's structure and ground state.", "A measured crystal that otherwise matches it is reported with a distortion to a lower symmetry, which the calculated one lacks."], "caution": "Some of these results are doubtful; see the notes after them.", "values": {"net_doping_per_cm3": [1e+18, 1e+19, 1e+20, 1e+21], "seebeck_coefficient_microvolt_per_K": {"300 K": [-44, 239, 138, 43], "600 K": [-93, -50, 174, 79], "900 K": [-110, -99, 30, 104]}, "seebeck_coefficient_with_scattering_by_density_of_states_microvolt_per_K": {"300 K": [-190, -4, 50, -3], "600 K": [-136, -144, -72, 18], "900 K": [-109, -113, -132, -7]}, "seebeck_coefficient_by_axis_microvolt_per_K": {"best conducting": {"300 K": [null, 290, 138, 54], "600 K": [-132, -98, 228, 94], "900 K": [-132, -124, 5, 122]}, "second": {"300 K": [-107, 183, 169, 45], "600 K": [-140, -120, 175, 73], "900 K": [-154, -152, -108, 90]}, "third": {"300 K": [303, 230, 99, -4], "600 K": [154, 208, 75, 34], "900 K": [66, 90, 205, 72]}}, "conductivity_over_relaxation_time_1e18_per_ohm_m_s": {"300 K": [0.27, 0.47, 3.5, 16], "600 K": [1.8, 1.7, 2.6, 14], "900 K": [4.3, 4.1, 3.6, 12]}, "conductivity_over_relaxation_time_by_axis_1e18_per_ohm_m_s": {"best conducting": {"300 K": [null, 0.57, 4.5, 22], "600 K": [2.6, 2.2, 3.2, 20], "900 K": [5.9, 5.6, 4.5, 18]}, "second": {"300 K": [0.29, 0.45, 3.4, 21], "600 K": [2.1, 1.8, 3.0, 17], "900 K": [5.0, 4.7, 3.2, 14]}, "third": {"300 K": [0.15, 0.4, 2.6, 5.5], "600 K": [0.8, 0.92, 1.8, 4.8], "900 K": [2.0, 2.0, 3.1, 4.5]}}, "undoped_seebeck_coefficient_microvolt_per_K": {"300 K": -110, "600 K": -97, "900 K": -111}, "undoped_seebeck_coefficient_with_scattering_by_density_of_states_microvolt_per_K": {"300 K": -189, "600 K": -135, "900 K": -108}, "undoped_seebeck_coefficient_by_axis_microvolt_per_K": {"best conducting": {"300 K": null, "600 K": -134, "900 K": -133}, "second": {"300 K": -159, "600 K": -141, "900 K": -154}, "third": {"300 K": 258, "600 K": 146, "900 K": 63}}, "undoped_conductivity_over_relaxation_time_1e18_per_ohm_m_s": {"300 K": 0.29, "600 K": 1.9, "900 K": 4.3}, "undoped_conductivity_over_relaxation_time_by_axis_1e18_per_ohm_m_s": {"best conducting": {"300 K": null, "600 K": 2.6, "900 K": 6.0}, "second": {"300 K": 0.33, "600 K": 2.2, "900 K": 5.0}, "third": {"300 K": 0.13, "600 K": 0.79, "900 K": 2.0}}, "undoped_carriers_of_each_sign_per_cm3": {"300 K": 1.7e+18, "600 K": 1.5e+19, "900 K": 4.4e+19}, "fermi_level_below_the_valence_band_top_eV": {"300 K": [-0.06, -0.02, 0.06, 0.19], "600 K": [-0.1, -0.09, 0.0, 0.17], "900 K": [-0.14, -0.13, -0.06, 0.15]}, "conductivity_mass_in_electron_masses": {"300 K": [0.65, 0.67, 0.81, 1.7], "600 K": [1.1, 1.1, 1.2, 2.0], "900 K": [1.6, 1.6, 1.7, 2.4]}, "seebeck_mass_in_electron_masses": {"300 K": [1.0, 1.0, 1.2, 1.4], "600 K": [1.3, 1.3, 1.4, 1.4], "900 K": [1.4, 1.4, 1.4, 1.3]}, "highest_power_factor_over_relaxation_time_1e10_W_per_m_K2_s": {"300 K": 6.8, "600 K": 13, "900 K": 14}, "doping_at_that_power_factor_per_cm3": {"300 K": 1e+20, "600 K": 3e+20, "900 K": 7e+20}, "seebeck_coefficient_at_that_power_factor_microvolt_per_K": {"300 K": 121, "600 K": 140, "900 K": 123}, "gap_of_these_bands_eV": 0.08}, "structure": {"cell": {"a": 16.374, "b": 3.585, "c": 8.345, "beta": 102.07}, "sites": [["Mo", "4i", 0.0734, 0, 0.1788], ["Mo", "4i", 0.3048, 0, 0.272], ["Al", "4i", 0.0655, 0, 0.6776], ["Al", "4i", 0.1875, 0, 0.9698], ["Al", "4i", 0.1889, 0, 0.4799], ["Al", "4i", 0.3124, 0, 0.7795], ["Al", "4i", 0.4343, 0, 0.5798], ["Al", "4i", 0.4401, 0, 0.0842]], "relaxed_in": "r²SCAN", "starting_structure": "a measured one from the Crystallography Open Database"}, "ground_state": {"method": "r²SCAN", "program": "our DFT code", "energy_above_hull_meV_per_atom": 0, "magnetic_order": "none"}, "notes_on_the_results": {"notes": ["The bands are r²SCAN's, corrected by a fit to HSE06's own levels at 51 k-points. Near the edges the fit misses a point that is left out of it by about 9 meV, on average.", "The bands have a gap of 0.08 eV, against an overlap of 0.07 eV in r²SCAN with spin–orbit coupling. A narrow gap or an overlap can change much with the method, and these results with it. HSE06 was made self-consistent on a thin k-mesh, which can widen a narrow gap by about 0.05 eV.", "Within 0.3 eV of their top, the valence bands have maxima at a point near k = (0, 0.39, 0.5) (2 valleys). Here k is in the reciprocal axes of the conventional cell. Valleys with a barrier of under 15 meV between them count as one. Where two bands cross, the interpolation can make the crossing look like a valley.", "The sums count the calculated bands' states within 1.2 eV of the band edges, with BoltzTraP2's limit on the Fermi function's argument (fd._FD_XMAX) set to 60. For the second set, our script finds the mean squared velocity at each energy in bins of 0.005 meV, on up to eight randomly shifted k-meshes.", "BoltzTraP2 interpolated the bands from 1,366 k-points that symmetry leaves distinct, and misses further points near the edges by about 1 meV. The crystal's lattice planes lie up to 8.2 Å apart, so each k-point near a band edge was put on a line of 16 across the zone, at right angles to those planes. As a check, the sums were repeated with lines of half as many, and with a Fourier series that is smoother from one line to the next, and on a coarser mesh of the interpolated bands, each time with other random shifts. That changes the given tables of Seebeck coefficients and conductivities by 5% or less, with a coefficient's size taken as at least 86 μV/K and at most 500. Any that it changes by over 5%, or doesn't give, is null, as is an axis's coefficient wherever its conductivity is. So is any mass or power factor that rests on one, or itself changes by over 10%, or whose best doping isn't settled.", "If the real crystal has a gap, even HSE06 may leave it too narrow or closed, since the structure was relaxed without one, which can move the bonds that set it.", "The undoped crystal's own electrons and holes change the coefficient by 10 μV/K or more up to 10¹⁹ per cm³ at 300 K, up to 10²⁰ at 600 K and up to 10²⁰ at 900 K, and the second set's often at heavier doping and lower temperature too. Those values, of which some even have their sign reversed, hang on the gap, and on giving electrons and holes the same relaxation time.", "The remaining notes are on the crystal's structure and ground state.", "The crystal's relaxation began in space group Cm with 16 atoms in the primitive cell, and ended within 0.03 Å of the higher symmetry of space group C2/m.", "An estimate puts this formula's other structure higher. It rests on a stored DFT result in VASP's r²SCAN, shifted by a fit to the scale of our DFT code's r²SCAN. Only the shift depends on a structure that a learned potential relaxed.", "The ground state's bands, in r²SCAN, touch or overlap only slightly, and that functional can close a real gap."]}, "run_times": {"this_property": ["Our DFT code, r²SCAN+SOC single point with band energies, 15 runs (16 atoms, 240 k-points): from 65 s (bands at 9 k-points) to 6.2 min (bands at 131 k-points) on 16 vCPUs, summing to 46 min.", "Gaussian-process model of a hybrid's correction to the bands, 4 runs: 1 to 2 s each on 4 vCPUs (AMD EPYC), summing to 7 s.", "Our DFT code, HSE06+SOC single point with band energies, 3 runs (16 atoms, 25 k-points, light settings): from 5.5 min (bands at 12 k-points) to 11 min (bands at 18 k-points) on 16 vCPUs, summing to 26 min.", "BoltzTraP2, band interpolation and Boltzmann transport, 4 runs (16 atoms, 10 bands): from 61 s to 2.2 min (both of those: 1,366 irreducible k-points) on 4 vCPUs (Intel Xeon), summing to 6.6 min.", "BoltzTraP2, band interpolation and search for valleys (16 atoms, 10 bands, 328 irreducible k-points): 19 s on 4 vCPUs (Intel Xeon).", "Together these used 20 vCPU-hours."]}}